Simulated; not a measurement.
{"property": "hyperfine couplings of a paramagnetic defect, as ESR and ENDOR would see them", "host": "germanium", "formula": "Ge", "defect": "As on a site of Ge next to a vacancy of Ge", "symbol": "As_Ge–v_Ge", "charge": -2, "spin_S": "1/2", "method": "Every coupling is calculated by DFT, and not measured, in the plane-wave PAW program VASP 6.6.1 (a patched build), with the tensors as in Szász, Hornos, Marsman and Gali (Phys. Rev. B 88, 075202). Each is under its method's name: the screened hybrid HSE06; DD-PBE0, an unscreened hybrid with a share of 1/ε∞ = 0.065 of exact exchange (with ε∞ from HSE06 in our DFT code); the meta-GGA r²SCAN; or the GGA PBEsol. With less exact exchange a trapped carrier tends to spread further. The cell has 216 sites, on the measured lattice (at 298 K, doi:10.1107/S0021889875010965), with one mean-value k-point, a cutoff of 280 eV and the PAW files As_GW and Ge_GW. The starting structure and the spin came from an earlier search over sites, shapes and spins, in r²SCAN and HSE06 in our DFT code. HSE06 relaxed it at that spin, aiming at forces under 0.05 eV/Å. Each method was then made self-consistent at that one structure and spin, from HSE06's orbitals. To show the one k-point's error, which is probably smaller in the hybrids, PBEsol was also run on a 2×2×2 Monkhorst–Pack mesh. It leaves out the frozen core's polarisation at As and Ge. No quadrupole coupling is given for Ge, as the field gradient there depends too much on the PAW file or on spin–orbit coupling. The calculation is scalar-relativistic, with no spin–orbit coupling, and so has no g shift and no orbital term. It has no vibrations either. Nuclear spins, moments and abundances are from EasySpin's table, after Stone (IAEA INDC(NDS)-0658 and 0650).", "lab_check": "For nuclei other than transition-metal guests' own, the method passed its check against 73 measured couplings of 45 centres: HSE06's median error in a coupling's size was 7%, with 65 within 30%. DD-PBE0's was 7%, r²SCAN's 10% and PBEsol's 19%. HSE06's median error in 16 measured quadrupole couplings' sizes was 8%, and 58 of 71 centres had the point group of their source's model. Signs weren't checked, and many of the measured values were read from abstracts or from others' tables. Another 8 measured centres have no finished calculation.", "known_error": "In tests in HSE06 on a few centres, the largest coupling of the atom with the most spin changed by up to 7% in a cell twice as large (5 centres, in SiC, AlN, Si₃N₄ and HfO₂), by up to 3% with a higher cutoff and finer grids (9 centres), and by under 1% when relaxed further (10). In the first two of those tests, weaker couplings changed by up to 11% and 6%. All of those were at the Γ point. For five more centres in smaller cells of InGaZnO₄, In₂O₃ and ZnO, three of them at a mean-value point, the higher cutoff and finer grids changed none by over 4%. In narrower gaps the spin reaches further, and the errors are larger: for Se⁺ in Si, in PBEsol, 512 sites on a mesh changed the nearest Si's coupling by about 20%, and a weaker one by over a factor of two. Each PAW file was tested on a few small radicals or free ions, against all-electron X2C in PySCF in the same functional, with the coupling's operator by our own code. Each isotope below has VASP's error in a for the worst test with s-like spin, and for the worst with pure p or d spin, whose a comes from polarisation alone, where there was such a test. Those errors are percentages of the all-electron HSE06 value, and a positive one lies on the side away from zero. With p or d spin, much of r²SCAN's and PBEsol's difference from HSE06 in a is this error in the core's treatment, so b and the atoms' spins compare the functionals more fairly. The field gradients weren't tested in that way. Quadrupole couplings of B, Zn, Ga, Ge and In may be somewhat off. Searching 61 defects again, with three times the random moves, found a lower state at 7 of their 183 stable charges (4%).", "definitions": "Couplings are for H = S·A·I, with the state's whole spin S, and include the sign of the isotope's magnetic moment. The isotropic part a is the contact term. The axial part b is half of the dipolar principal value of largest size, so an axial tensor has a + 2b along its axis and a − b across it. At g = 2, 28.0 MHz splits a line by 1 mT. Vzz is the electric field gradient's principal value of largest size, and η is |Vxx − Vyy|/|Vzz|. In the methods other than HSE06, b and Vzz are from the principal values whose axes lie nearest to HSE06's. An atom's spin is the net spin, in electrons, of all the space that is nearer to it than to any other atom, so a vacancy's is shared among its neighbours. The parts by angular momentum are those within its PAW sphere, which misses much of a diffuse orbital and can take in some of a neighbour's. Places are in Å from the defect's middle. They and the axes are in the Cartesian frame of the primitive cell below. A small v is a vacancy.", "notes": ["In HSE06 16% of the net spin lies on the half of the cell's atoms that are furthest from the defect and from its main spins, so its couplings probably depend on the cell's size.", "In PBEsol on the mesh a level is partly filled, or a filled one lies above an empty one, so there the state isn't a gapped ground state at this spin.", "In PBEsol the largest coupling of the atom with the most spin differs between the one k-point and the mesh by 23% of the larger, so the other methods' values may be rough too."], "structure_in_HSE06": {"in_words": "One As lies on a 4-fold site of Ge, with 3 Ge at 2.47 to 2.48 Å. A 4-fold site of Ge is empty, 2.22 Å from the As.", "atoms_as_element_x_y_z_spin": ["As -0.64 0.65 0.64 0.01", "Ge 1.77 0.46 -1.78 0.01", "Ge 1.79 -1.89 0.46 0.17", "Ge -0.47 -1.89 -1.80 0.17", "Ge -2.16 2.17 -0.57 0.00", "Ge 0.58 2.17 2.17 0.00", "Ge -2.16 -0.58 2.16 0.00"]}, "spin_on_all_atoms_by_element": {"HSE06": {"As": 0.01, "Ge": 0.99}, "DD-PBE0": {"As": 0.01, "Ge": 0.99}, "r²SCAN": {"As": 0.01, "Ge": 0.99}, "PBEsol": {"As": 0.01, "Ge": 0.99}, "PBEsol on the mesh": {"As": 0.01, "Ge": 0.99}}, "isotopes": {"⁷⁵As": {"I": "3/2", "γ/2π_MHz/T": 7.315, "Q_barn": 0.314, "natural_abundance_percent": 100.0, "tests_on_radicals": {"with s-like spin": {"all_electron_a_in_HSE06_MHz": 1127, "VASP's_error_percent": {"HSE06": 2, "r²SCAN": -3, "PBEsol": 3}}, "with pure p spin": {"all_electron_a_in_HSE06_MHz": -25.0, "VASP's_error_percent": {"HSE06": 43, "r²SCAN": 218, "PBEsol": -30}}, "VASP's_error_in_b_in_HSE06_percent": 1}}, "⁷³Ge": {"I": "9/2", "γ/2π_MHz/T": -1.49, "Q_barn": -0.19, "natural_abundance_percent": 7.73, "tests_on_radicals": {"with s-like spin": {"all_electron_a_in_HSE06_MHz": -209, "VASP's_error_percent": {"HSE06": 1, "r²SCAN": -2, "PBEsol": 1}}, "with pure p spin": {"all_electron_a_in_HSE06_MHz": -60.2, "VASP's_error_percent": {"HSE06": -3, "r²SCAN": -14, "PBEsol": 0}}, "VASP's_error_in_b_in_HSE06_percent": 1}}}, "about_the_shells": "No symmetry was imposed on the runs. The approximate point group has those of the crystal's operations that keep the nearby atoms within 0.07 Å (0.2 Å in a flexible network, if its bonds match), and the main spins and their couplings within 15%, in HSE06 or on a mesh if one was run. Spins and tensors are averaged over it, since the supercell and its k-point often have less symmetry than the defect. Where they split like nuclei by more than that, the group found is too low. A shell is the nuclei of one element that lie about as far from the defect's middle and whose principal values match within about 5% of the largest, by symmetry or by chance. Its values are their mean, and its place, neighbours and axis are those of one of them. Only the defect's own atoms, those with the most spin and the most strongly coupled are given, and none that lies nearly as close to the defect's image in the next cell. The values are for one frozen structure, whose spin can be gathered on fewer atoms than ESR finds. A real centre that hops or tunnels between like distortions shows their average, and one on another of the host's sites may differ.", "approximate_point_group": "Cs", "shells": [{"nucleus": "⁷⁵As", "count": 1, "role": "the defect's own", "place_Å": "-0.64 0.65 0.64", "from_the_nearest_atom_with_the_most_spin_Å": 3.52, "neighbours": "3 Ge at 2.47 to 2.48 Å", "spin_on_each_atom": {"HSE06": 0.006, "DD-PBE0": 0.006, "r²SCAN": 0.005, "PBEsol": 0.007, "PBEsol on the mesh": 0.006}, "spin_in_its_sphere_in_HSE06": {"d": 0.001}, "isotropic_a_MHz": {"HSE06": -11.2, "DD-PBE0": -6.51, "r²SCAN": 3.09, "PBEsol": -5.49, "PBEsol on the mesh": -5.64}, "axial_b_MHz": {"HSE06": 0.43, "DD-PBE0": 0.98, "r²SCAN": 0.65, "PBEsol": 1.32, "PBEsol on the mesh": 0.3}, "principal_values_in_HSE06_MHz": [-11.8, -11.4, -10.3], "axis_of_b_in_HSE06": "0.71 0.00 0.71", "quadrupole_coupling_eQVzz/h_MHz": {"HSE06": -87.1, "DD-PBE0": -79.9, "r²SCAN": -85.6, "PBEsol": -74.4, "PBEsol on the mesh": -69.4}, "η_in_HSE06": 0.17}, {"nucleus": "⁷³Ge", "count": 2, "role": "the one with the most spin in HSE06", "place_Å": "-0.47 -1.89 -1.80", "neighbours": "3 Ge at 2.48 to 2.53 Å", "spin_on_each_atom": {"HSE06": 0.166, "DD-PBE0": 0.133, "r²SCAN": 0.15, "PBEsol": 0.113, "PBEsol on the mesh": 0.092}, "spin_in_its_sphere_in_HSE06": {"s": 0.048, "p": 0.062}, "isotropic_a_MHz": {"HSE06": -177, "DD-PBE0": -138, "r²SCAN": -158, "PBEsol": -119, "PBEsol on the mesh": -91.4}, "axial_b_MHz": {"HSE06": -6.68, "DD-PBE0": -5.13, "r²SCAN": -6.2, "PBEsol": -4.2, "PBEsol on the mesh": -3.34}, "principal_values_in_HSE06_MHz": [-190, -171, -169], "axis_of_b_in_HSE06": "0.56 0.58 0.59"}, {"nucleus": "⁷³Ge", "count": 2, "place_Å": "3.35 -0.69 2.06", "from_the_nearest_atom_with_the_most_spin_Å": 2.53, "neighbours": "4 Ge at 2.46 to 2.53 Å", "spin_on_each_atom": {"HSE06": 0.068, "DD-PBE0": 0.058, "r²SCAN": 0.063, "PBEsol": 0.052, "PBEsol on the mesh": 0.036}, "spin_in_its_sphere_in_HSE06": {"s": 0.008, "p": 0.032, "d": 0.002}, "isotropic_a_MHz": {"HSE06": -26.5, "DD-PBE0": -21.6, "r²SCAN": -26.0, "PBEsol": -19.6, "PBEsol on the mesh": -13.4}, "axial_b_MHz": {"HSE06": -3.48, "DD-PBE0": -2.95, "r²SCAN": -3.32, "PBEsol": -2.6, "PBEsol on the mesh": -1.68}, "principal_values_in_HSE06_MHz": [-33.5, -23.4, -22.6], "axis_of_b_in_HSE06": "0.60 0.50 0.62"}, {"nucleus": "⁷³Ge", "count": 2, "place_Å": "-3.54 -2.04 -4.82", "from_the_nearest_atom_with_the_most_spin_Å": 4.32, "neighbours": "4 Ge at 2.45 to 2.49 Å", "spin_on_each_atom": {"HSE06": 0.036, "DD-PBE0": 0.033, "r²SCAN": 0.035, "PBEsol": 0.03, "PBEsol on the mesh": 0.021}, "spin_in_its_sphere_in_HSE06": {"s": 0.003, "p": 0.019, "d": 0.001}, "isotropic_a_MHz": {"HSE06": -9.39, "DD-PBE0": -7.37, "r²SCAN": -9.82, "PBEsol": -6.76, "PBEsol on the mesh": -4.99}, "axial_b_MHz": {"HSE06": -2.17, "DD-PBE0": -1.95, "r²SCAN": -2.14, "PBEsol": -1.76, "PBEsol on the mesh": -1.15}, "principal_values_in_HSE06_MHz": [-13.7, -7.37, -7.07], "axis_of_b_in_HSE06": "0.61 0.47 0.63"}, {"nucleus": "⁷³Ge", "count": 2, "place_Å": "0.72 2.09 -3.38", "from_the_nearest_atom_with_the_most_spin_Å": 4.45, "neighbours": "4 Ge at 2.46 to 2.51 Å", "spin_on_each_atom": {"HSE06": 0.013, "DD-PBE0": 0.013, "r²SCAN": 0.015, "PBEsol": 0.013, "PBEsol on the mesh": 0.02}, "spin_in_its_sphere_in_HSE06": {"s": 0.002, "p": 0.007}, "isotropic_a_MHz": {"HSE06": -6.58, "DD-PBE0": -5.76, "r²SCAN": -7.43, "PBEsol": -5.53, "PBEsol on the mesh": -6.25}, "axial_b_MHz": {"HSE06": -0.83, "DD-PBE0": -0.82, "r²SCAN": -0.89, "PBEsol": -0.79, "PBEsol on the mesh": -1.02}, "principal_values_in_HSE06_MHz": [-8.23, -5.78, -5.73], "axis_of_b_in_HSE06": "0.68 -0.42 0.60"}, {"nucleus": "⁷³Ge", "count": 2, "place_Å": "4.85 -4.87 0.76", "from_the_nearest_atom_with_the_most_spin_Å": 4.28, "neighbours": "4 Ge at 2.45 to 2.46 Å", "spin_on_each_atom": {"HSE06": 0.019, "DD-PBE0": 0.019, "r²SCAN": 0.019, "PBEsol": 0.018, "PBEsol on the mesh": 0.015}, "spin_in_its_sphere_in_HSE06": {"s": 0.002, "p": 0.011}, "isotropic_a_MHz": {"HSE06": -4.54, "DD-PBE0": -4.0, "r²SCAN": -4.91, "PBEsol": -3.96, "PBEsol on the mesh": -3.22}, "axial_b_MHz": {"HSE06": -1.21, "DD-PBE0": -1.17, "r²SCAN": -1.23, "PBEsol": -1.11, "PBEsol on the mesh": -0.83}, "principal_values_in_HSE06_MHz": [-6.95, -3.39, -3.28], "axis_of_b_in_HSE06": "0.66 -0.49 0.57"}, {"nucleus": "⁷³Ge", "count": 2, "place_Å": "2.03 -4.87 3.58", "from_the_nearest_atom_with_the_most_spin_Å": 4.31, "neighbours": "4 Ge at 2.45 to 2.46 Å", "spin_on_each_atom": {"HSE06": 0.017, "DD-PBE0": 0.016, "r²SCAN": 0.017, "PBEsol": 0.015, "PBEsol on the mesh": 0.015}, "spin_in_its_sphere_in_HSE06": {"s": 0.001, "p": 0.009}, "isotropic_a_MHz": {"HSE06": -4.28, "DD-PBE0": -3.87, "r²SCAN": -4.56, "PBEsol": -3.78, "PBEsol on the mesh": -3.02}, "axial_b_MHz": {"HSE06": -1.04, "DD-PBE0": -0.99, "r²SCAN": -1.04, "PBEsol": -0.92, "PBEsol on the mesh": -0.88}, "principal_values_in_HSE06_MHz": [-6.36, -3.28, -3.21], "axis_of_b_in_HSE06": "0.65 -0.48 0.58"}], "agreement_between_methods": {"about": "Each is against HSE06. The overlap is 1 − Σ|s − s′|/Σ(|s| + |s′|) over all atoms, and is 1 where their spins are the same. The counts and the mean are over the shells above that have a principal value of 5 MHz or more in HSE06, and the mean is of the changes' sizes, in the principal value whose axis lies nearest to that of HSE06's largest.", "DD-PBE0": {"overlap_of_the_atoms'_spins": 0.9, "shells_with_the_same_sign_of_a": "7 of 7", "same_strongest_shell": true, "mean_change_in_the_largest_principal_value_percent": 17}, "r²SCAN": {"overlap_of_the_atoms'_spins": 0.94, "shells_with_the_same_sign_of_a": "6 of 7", "same_strongest_shell": true, "mean_change_in_the_largest_principal_value_percent": 22}, "PBEsol": {"overlap_of_the_atoms'_spins": 0.84, "shells_with_the_same_sign_of_a": "7 of 7", "same_strongest_shell": true, "mean_change_in_the_largest_principal_value_percent": 23}}, "host_crystal": {"space_group": "Fd-3m", "primitive_cell_Å": ["0.0000 2.8289 -2.8289", "-2.8285 -2.8288 0.0000", "0.0000 2.8289 2.8289"], "supercell_matrix": [[3, 6, 3], [3, 0, 3], [3, 0, -3]], "nearest_image_Å": 17}, "run_times": ["a rough start in PBEsol or PBEsol+U, an HSE06 relaxation, and the couplings in HSE06 and then in the three other methods, and in PBEsol on a mesh, in VASP (215 atoms): 5,417 s on 32 vCPUs (AMD EPYC)."]}